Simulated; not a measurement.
{"formula": "Ca3MgO4", "space_group": "Pmmm", "property": "Seebeck coefficient against doping and temperature", "of": {"carriers": "holes"}, "method": {"name": "Boltzmann equation at a constant relaxation time, on HSE06's bands with spin–orbit coupling, as our own script fitted them to its levels and r²SCAN's", "program": "The DFT code and BoltzTraP2 26.3.1", "known_error": "In our only tests with gaps over 1 eV in r²SCAN, on three oxides and TiCoSb, whose gaps reach 2.2 eV, it fell short of all 14 measured coefficients, typically by a third."}, "notes": ["BoltzTraP2 interpolated the bands from 244 k-points that symmetry leaves distinct, and misses further points near the edges by about 1 meV.", "Each mass is that of one parabolic band with as many holes and the same conductivity or Seebeck coefficient.", "The values without an axis are for grains of all orientations side by side.", "While one sign of carrier conducts, the coefficient depends on how the relaxation time changes with energy, and not on its length. The second set of values has scattering in proportion to the density of states, which in doped crystals missed measurements by more, nearly always falling short, and sometimes had the wrong sign.", "Doping only moves the Fermi level in the static crystal's bands, which is crude at 10²¹ per cm³. Phonon drag and polarons are left out, and whether the crystal can be so doped or so heated isn't calculated.", "The remaining notes are on the crystal's structure and ground state.", "The gap in r²SCAN is typically 20 to 30% too narrow, by our tests."], "caution": "Some of these results are doubtful; see the notes after them.", "structure": {"cell": {"a": 3.284, "b": 4.7, "c": 6.607}, "sites": [["Ca", "1a", 0, 0, 0], ["Ca", "2t", 0.5, 0.5, 0.2577], ["Mg", "1c", 0, 0, 0.5], ["O", "1e", 0, 0.5, 0], ["O", "1g", 0, 0.5, 0.5], ["O", "2s", 0.5, 0, 0.2707]], "relaxed_in": "r²SCAN", "starting_structure": "a calculated one from the Open Quantum Materials Database"}, "values": {"net_doping_per_cm3": [1e+18, 1e+19, 1e+20, 1e+21], "seebeck_coefficient_microvolt_per_K": {"300 K": [632, 435, 248, 100], "600 K": [743, 545, 349, 170], "900 K": [801, 603, 405, 216]}, "seebeck_coefficient_with_scattering_by_density_of_states_microvolt_per_K": {"300 K": [544, 348, 169, 59], "600 K": [663, 465, 272, 110], "900 K": [726, 528, 332, 150]}, "seebeck_coefficient_by_axis_microvolt_per_K": {"a": {"300 K": [627, 430, 244, 101], "600 K": [743, 545, 350, 172], "900 K": [802, 604, 406, 217]}, "b": {"300 K": [644, 446, 256, 100], "600 K": [745, 547, 351, 169], "900 K": [805, 607, 410, 221]}, "c": {"300 K": [628, 431, 244, 100], "600 K": [740, 542, 347, 168], "900 K": [797, 598, 401, 211]}}, "conductivity_over_relaxation_time_1e18_per_ohm_m_s": {"300 K": [0.018, 0.18, 1.7, 17], "600 K": [0.017, 0.17, 1.6, 16], "900 K": [0.015, 0.15, 1.5, 14]}, "conductivity_over_relaxation_time_by_axis_1e18_per_ohm_m_s": {"a": {"300 K": [0.019, 0.19, 1.9, 18], "600 K": [0.018, 0.18, 1.7, 17], "900 K": [0.016, 0.16, 1.6, 16]}, "b": {"300 K": [0.015, 0.15, 1.5, 15], "600 K": [0.015, 0.15, 1.5, 14], "900 K": [0.013, 0.14, 1.3, 13]}, "c": {"300 K": [0.019, 0.19, 1.9, 17], "600 K": [0.017, 0.17, 1.7, 17], "900 K": [0.016, 0.16, 1.6, 15]}}, "fermi_level_below_the_valence_band_top_eV": {"300 K": [-0.12, -0.06, 0.01, 0.12], "600 K": [-0.3, -0.18, -0.06, 0.09], "900 K": [-0.51, -0.34, -0.15, 0.05]}, "conductivity_mass_in_electron_masses": {"300 K": [1.6, 1.6, 1.6, 1.7], "600 K": [1.7, 1.7, 1.7, 1.8], "900 K": [1.9, 1.9, 1.9, 1.9]}, "seebeck_mass_in_electron_masses": {"300 K": [2.9, 2.9, 3.1, 3.6], "600 K": [3.5, 3.5, 3.5, 3.7], "900 K": [3.6, 3.6, 3.6, 3.7]}, "highest_power_factor_over_relaxation_time_1e10_W_per_m_K2_s": {"300 K": 17, "600 K": 46, "900 K": 68}, "doping_at_that_power_factor_per_cm3": {"300 K": 8e+20, "600 K": 1e+21, "900 K": 1e+21}, "seebeck_coefficient_at_that_power_factor_microvolt_per_K": {"300 K": 110, "600 K": 170, "900 K": 216}, "gap_of_these_bands_eV": 5.61}, "ground_state": {"method": "r²SCAN", "program": "dft", "energy_above_hull_meV_per_atom": 85, "magnetic_order": "none"}, "notes_on_the_results": {"notes": ["The bands are r²SCAN's, corrected by a fit to HSE06's own levels at 65 k-points. Near the edges the fit misses a point that is left out of it by about 4 meV, on average.", "The bands have a gap of 5.61 eV, against a gap of 4.48 eV in r²SCAN with spin–orbit coupling.", "Within 0.3 eV of their top, the valence bands have maxima at Γ (one valley, shared by 2 bands) and at Γ (one valley, 0.05 eV lower).", "The highest power factor is sought among the dopings of 10¹⁷ to 10²¹ per cm³ that give the coefficient the carriers' own sign, and leave the Fermi level within 0.5 eV of the gap. At 600 and 900 K it is still rising at one of those limits."]}, "run_times": {"this_property": ["r²SCAN+SOC single point with band energies, 3 runs (8 atoms, 96 k-points): from 9 s (bands at 66 k-points) to 12 s (bands at 143 k-points) on 16 vCPUs, summing to 33 s.", "r²SCAN+SOC single point with band energies (8 atoms, 96 k-points, bands at 22 k-points): 16 s on 4 vCPUs (AMD EPYC).", "Gaussian-process model of a hybrid's correction to the bands, 3 runs: 1 to 3 s each on 4 vCPUs (Intel Xeon), summing to 6 s.", "HSE06+SOC single point with band energies, 2 runs (8 atoms, 64 k-points, light settings): 40 s (bands at 24 k-points) and 40 s (bands at 19 k-points) on 16 vCPUs (AMD EPYC).", "BoltzTraP2, band interpolation and Boltzmann transport (8 atoms, 10 bands, 244 irreducible k-points): 11 s on 4 vCPUs (Intel Xeon).", "BoltzTraP2, band interpolation and search for valleys (8 atoms, 10 bands, 244 irreducible k-points): 4 s on 4 vCPUs (Intel Xeon).", "Together these used 33 vCPU-minutes."]}}